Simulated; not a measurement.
{"formula": "CaPd7Bi2", "space_group": "I4/mmm", "property": "optical response and colour of a metal", "method": {"name": "r²SCAN", "program": "dft", "known_error": "In our tests on 21 metals, its reflectance near 633 nm missed the measured one by 4 percentage points in the median, but by 19 to 28 in copper, TiN and AuAl₂, and in an earlier test by 38 in VN."}, "notes": ["The spectrum is that of independent particles, without local fields or spin–orbit coupling. The free electrons' damping isn't calculated, but taken as 0.1 eV. The transitions between bands are smeared by 0.1 eV, and their lifetimes, which would smooth peaks and dips, are left out.", "A reflectance is a flat surface's at normal incidence, and the colour is that of its mirror reflection in daylight. They and ε are means over polarisations. The film is free-standing and has that mean ε, and the sunlight is AM1.5G. The sphere is far smaller than the wavelength, and a value for a range is a mean over photon energy.", "The lowest plasmon is taken as the first energy at which ε₁ rises through zero with an ε₂ under 2, or under 5 if that zero is sharp. The strongest peak of energy loss can lie far higher. Over 8 eV ε₁ often grazes zero, so the plasmon can be many eV wide, and another zero could have counted. Its energy hasn't been tested against measurement."], "values": {"unscreened_plasma_energy_of_free_electrons_eV": 4.02, "least_unscreened_plasma_energy_over_polarisations_eV": 3.85, "polarisation_of_plasmon_and_onset": "along c", "lowest_plasmon_eV": 9.11, "interband_onset_eV": null, "reflectance_percent": {"450 nm": 52, "550 nm": 59, "633 nm": 58, "650 nm": 57}, "permittivity_at_633_nm": {"ε1": -2.0, "ε2": 23}, "interband_ε2": {"0.5 eV": 47, "0.75 eV": 61, "1 eV": 40, "1.25 eV": 29, "1.5 eV": 21, "2 eV": 23, "3 eV": 12, "5 eV": 5.9}, "plasmonic_quality_−ε1/ε2_at_633_nm": 0.09, "colour_CIELAB": {"L*": 81, "a*": -1, "b*": 5, "C*": 6}, "sunlight_absorbed_by_an_opaque_piece_percent": 40, "daylight_through_a_10_nm_film_percent": 23, "width_of_hyperbolic_range_eV": 0.0, "absorption_of_a_small_sphere_in_water_um2_per_um3": {"400 to 700 nm": 17, "700 to 1350 nm": 5.4}, "mean_interband_ε2_from_800_to_2500_nm": 40}, "structure": {"cell": {"a": 4.044, "c": 23.543}, "sites": [["Ca", "2a", 0, 0, 0], ["Pd", "2b", 0, 0, 0.5], ["Pd", "4d", 0, 0.5, 0.25], ["Pd", "8g", 0, 0.5, 0.0891], ["Bi", "4e", 0, 0, 0.3321]], "relaxed_in": "r²SCAN", "starting_structure": "a calculated one from the Alexandria database"}, "ground_state": {"method": "r²SCAN", "program": "dft", "energy_above_hull_meV_per_atom": 64, "magnetic_order": "none"}, "notes_on_the_results": {"notes": ["The free electrons' plasma energy is 4.02 eV (3.9 across c and 4.3 along c). The plasmon is given for light polarised along c, where the crystal conducts best. That polarisation's ε₁ first rises through zero at 0.47 eV, but with an ε₂ of 57 that is too damped to count as a plasmon. The lowest zero that is sharp, or has little loss, is the plasmon at 9.11 eV.", "Up to 8 eV, the mean ε₂ of the transitions between bands has a local peak of 62 at 0.7 eV. For light polarised along c, the ε₂ of the transitions between bands is already over 1 at 0.3 eV, the lowest energy that is looked at, so no onset is given. A clear window, in which it stays under 1 just above the plasmon, is looked for only where the plasmon lies under 5 eV.", "At 633 nm, depending on the polarisation, it reflects 57% across c and 60% along c, a contrast of 3 points.", "The absorption of a small sphere of it in water has no strong, clear peak between 0.5 and 5 eV, but rises to 79 μm² per μm³ by 5 eV. The sphere's plasmon needs ε₁ near −3.5 and a small ε₂.", "From 1.41 eV to 1.95 eV, ε₁ is negative for one polarisation and positive for another, and that is the widest of several such stretches. But to count as hyperbolic it has to be larger in size than ε₂ in both, and no such range is 0.05 eV wide. Within that stretch it comes nearest at 1.56 eV, where ε is 3.5 + 20i across c and −13 + 26i along c."]}, "run_times": {"this_property": ["r²SCAN single point with independent-particle optics (10 atoms, 324 k-points, 162-point k-mesh for the optics, 180 bands, k·p interpolation between the k-points): 2.7 min on 4 vCPUs (Intel Xeon)."]}}